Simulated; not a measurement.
{"formula": "V3Mo3Ru", "space_group": "P2_1/m", "property": "electric field gradients and quadrupole couplings", "method": {"name": "r²SCAN", "program": "dft", "known_error": "In our tests on 74 crystals, 83 quadrupole couplings of various elements lay typically 10% from the measured ones, and within 25% four times in five, though small ones can be far off."}, "notes": ["The gradients are for atoms at rest. Vzz is the tensor's principal value of largest size. A coupling is the size of eQVzz/h, for the isotope's tabulated quadrupole moment Q (Stone, IAEA, INDC(NDS)-0833, 2021). A site's number counts its element's sites in the structure's order."], "caution": "Some of these results are doubtful; see the notes after them.", "values": {"sites": {"V1": {"Vzz_1e21_V_per_m2": 1.26, "asymmetry": 0.36, "Vzz_axis": "at 58° to its shortest bond (to Mo)", "isotope": "51V", "quadrupole_coupling_size_MHz": 1.58, "highest_NQR_line_MHz": 0.335}, "V2": {"Vzz_1e21_V_per_m2": 0.38, "asymmetry": 0.88, "Vzz_axis": "along its bonds to Ru and V", "isotope": "51V", "quadrupole_coupling_size_MHz": 0.472, "highest_NQR_line_MHz": 0.093}, "V3": {"Vzz_1e21_V_per_m2": -1.32, "asymmetry": 0.44, "Vzz_axis": "at 49° to its shortest bond (to Ru)", "isotope": "51V", "quadrupole_coupling_size_MHz": 1.66, "highest_NQR_line_MHz": 0.348}, "Mo1": {"Vzz_1e21_V_per_m2": -1.17, "asymmetry": 0.19, "isotope": "95Mo", "quadrupole_coupling_size_MHz": 0.621, "highest_NQR_line_MHz": 0.185}, "Mo2": {"Vzz_1e21_V_per_m2": 0.73, "asymmetry": 0.11, "isotope": "95Mo", "quadrupole_coupling_size_MHz": 0.387, "highest_NQR_line_MHz": 0.116}, "Mo3": {"Vzz_1e21_V_per_m2": -0.85, "asymmetry": 0.82, "isotope": "95Mo", "quadrupole_coupling_size_MHz": 0.454, "highest_NQR_line_MHz": 0.124}, "Ru": {"Vzz_1e21_V_per_m2": -0.88, "asymmetry": 0.17, "isotope": "101Ru", "quadrupole_coupling_size_MHz": 9.76, "highest_NQR_line_MHz": 2.91}}}, "structure": {"cell": {"a": 6.677, "b": 4.303, "c": 7.5, "beta": 112.12}, "sites": [["V", "2e", 0.0708, 0.25, 0.1098], ["V", "2e", 0.3537, 0.25, 0.5336], ["V", "2e", 0.9273, 0.25, 0.3954], ["Mo", "2e", 0.2091, 0.25, 0.8161], ["Mo", "2e", 0.4984, 0.25, 0.2555], ["Mo", "2e", 0.6495, 0.25, 0.9659], ["Ru", "2e", 0.7862, 0.25, 0.6735]], "relaxed_in": "r²SCAN", "starting_structure": "a calculated one from the Alexandria database"}, "ground_state": {"method": "r²SCAN", "program": "dft", "energy_above_hull_meV_per_atom": 52, "magnetic_order": "none"}, "notes_on_the_results": {"notes": ["At V2, a coarser mesh of k-points changes the gradient by 18%.", "By Löwdin's projections, V1's d orbitals hold 3.89 electrons, and dxy + dx²−y² − (dxz + dyz)/2 − dz² is +0.02, with z along the axis of Vzz; V2's d orbitals hold 3.86 electrons, and dxy + dx²−y² − (dxz + dyz)/2 − dz² is +0.01, with z along the axis of Vzz; V3's d orbitals hold 3.93 electrons, and dxy + dx²−y² − (dxz + dyz)/2 − dz² is −0.02, with z along the axis of Vzz. These counts move charge from anions to cations, so they compare only between sites with like neighbours, and to about 0.03 electron. A positive imbalance makes Vzz more positive, but uneven p orbitals, which aren't counted, often outweigh it.", "At Mo1, Mo2, Mo3 and Ru, a coarser mesh of k-points may change the gradient by up to a quarter, or by 0.04 × 10²¹ V/m² where it is small.", "Where the asymmetry is near 1, Vzz's sign and axis say little."]}, "run_times": {"this_property": ["r²SCAN single point with electric field gradients, 2 runs (14 atoms): 21 s (490 k-points) and 25 s (960 k-points) on 16 vCPUs (AMD EPYC).", "r²SCAN single point (14 atoms, 490 k-points): 31 s on 16 vCPUs (AMD EPYC).", "Together these used 21 vCPU-minutes."]}}